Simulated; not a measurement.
{"series": "The ions of ScCl2X, in the gas", "what_changes": "the ligand X", "about": "These values are gathered from the members' own records, and the series may have further members that aren't given here. A pair of members is compared in the methods that have both. The methods disagree on it if two put it in opposite orders, each by more than any stated margin, and it's otherwise too close to tell if one is within that margin. Signs are counted likewise. A percentage is null where the mean size is within the margin. Agreement between methods doesn't show that they're right.", "quantities": [{"quantity": "the vertical ionisation energy, in eV", "methods_and_checks": ["Single points in PySCF, in a triple-zeta basis with diffuse functions (quadruple zeta for CCSD(T)), on ωB97X-D3(BJ) structures, with a shared spin–orbit shift and, unless the value is vertical, zero-point energy. A member may never have been made. The check that follows covers only the members that are marked as within it. On 24 measured vertical ionisation energies of transition metals' compounds (d⁰ and d¹⁰ halides and oxides, metallocenes and two carbonyls), ωB97M-V is off by a mean of 0.22 eV (2.3%), which passes the limit of 5% that was set beforehand, as do its trends."], "members": [{"member": "ScHCl2 (X = H)", "ωB97M-V": 10.92, "PBE0-D3(BJ)": 10.57, "r²SCAN-D4": 10.37, "B2GP-PLYP-D3(BJ)": 10.66, "CCSD(T)": 10.77}, {"member": "ScEtCl2 (X = Et)", "note": "ScEtCl2 has 1 further Sc–C contact at a bonding distance (2.51 Å) and 1 further Sc–H contact at a bonding distance (2.12 Å).", "ωB97M-V": 9.4, "PBE0-D3(BJ)": 9.22, "r²SCAN-D4": 9.07, "B2GP-PLYP-D3(BJ)": 9.28, "CCSD(T)": 9.36}, {"member": "Sc(iPr)Cl2 (X = iPr, isopropyl)", "note": "Sc(iPr)Cl2 has 1 further Sc–C contact at a bonding distance (2.47 Å) and 1 further Sc–H contact at a bonding distance (2.19 Å).", "ωB97M-V": 8.82, "PBE0-D3(BJ)": 8.64, "r²SCAN-D4": 8.49, "B2GP-PLYP-D3(BJ)": 8.73, "CCSD(T)": 8.82}, {"member": "Sc(tBu)Cl2 (X = tBu, tert-butyl)", "note": "Sc(tBu)Cl2 has 1 further Sc–C contact at a bonding distance (2.39 Å).", "ωB97M-V": 8.42, "PBE0-D3(BJ)": 8.25, "r²SCAN-D4": 8.11, "B2GP-PLYP-D3(BJ)": 8.35, "CCSD(T)": 8.44}, {"member": "Sc(vinyl)Cl2 (X = vinyl, vinyl)", "note": "Sc(vinyl)Cl2 has 1 further Sc–C contact at a bonding distance (2.43 Å) and 1 further Sc–H contact at a bonding distance (2.16 Å).", "ωB97M-V": 10.34, "PBE0-D3(BJ)": 10.1, "r²SCAN-D4": 9.88, "B2GP-PLYP-D3(BJ)": 10.24, "CCSD(T)": 10.27}, {"member": "ScPhCl2 (X = Ph)", "note": "ScPhCl2 has 1 further Sc–C contact at a bonding distance (2.47 Å) and 1 further Sc–H contact at a bonding distance (2.22 Å). In PBE0-D3(BJ) and r²SCAN-D4, ScPhCl2⁺ at the neutral's structure slid away from the electronic state that it started in.", "ωB97M-V": 9.56, "PBE0-D3(BJ)": 9.42, "r²SCAN-D4": 9.21, "B2GP-PLYP-D3(BJ)": 9.64, "CCSD(T)": 9.71}, {"member": "Sc(SiH3)Cl2 (X = SiH3, silyl)", "ωB97M-V": 9.34, "PBE0-D3(BJ)": 9.12, "r²SCAN-D4": 8.97, "B2GP-PLYP-D3(BJ)": 9.17, "CCSD(T)": 9.28}, {"member": "Sc(SiMe3)Cl2 (X = SiMe3, trimethylsilyl)", "ωB97M-V": 8.25, "PBE0-D3(BJ)": 8.0, "r²SCAN-D4": 7.83, "B2GP-PLYP-D3(BJ)": 8.11, "CCSD(T)": 8.25}, {"member": "ScFCl2 (X = F)", "ωB97M-V": 11.83, "PBE0-D3(BJ)": 11.41, "r²SCAN-D4": 11.19, "B2GP-PLYP-D3(BJ)": 11.71, "CCSD(T)": 11.92}, {"member": "ScCl3 (X = Cl)", "ωB97M-V": 11.67, "PBE0-D3(BJ)": 11.17, "r²SCAN-D4": 10.9, "B2GP-PLYP-D3(BJ)": 11.5, "CCSD(T)": 11.76}, {"member": "ScCl2Br (X = Br)", "ωB97M-V": 11.02, "PBE0-D3(BJ)": 10.74, "r²SCAN-D4": 10.53, "B2GP-PLYP-D3(BJ)": 11.04, "CCSD(T)": 11.12}, {"member": "ScCl2I (X = I)", "ωB97M-V": 9.97, "PBE0-D3(BJ)": 9.92, "r²SCAN-D4": 9.8, "B2GP-PLYP-D3(BJ)": 9.99, "CCSD(T)": 10.05}, {"member": "ScCl2(NCO) (X = NCO, isocyanato)", "ωB97M-V": 11.12, "PBE0-D3(BJ)": 10.75, "r²SCAN-D4": 10.45, "B2GP-PLYP-D3(BJ)": 11.24, "CCSD(T)": 11.18}, {"member": "ScCl2(NHMe) (X = NHMe, methylamido)", "ωB97M-V": 9.42, "PBE0-D3(BJ)": 9.29, "r²SCAN-D4": 9.22, "B2GP-PLYP-D3(BJ)": 9.44, "CCSD(T)": 9.52}, {"member": "ScCl2(NHtBu) (X = NHtBu, tert-butylamido)", "ωB97M-V": 9.15, "PBE0-D3(BJ)": 8.97, "r²SCAN-D4": 8.91, "B2GP-PLYP-D3(BJ)": 9.17, "CCSD(T)": 9.25}, {"member": "ScCl2(NMe2) (X = NMe2, dimethylamido)", "ωB97M-V": 8.86, "PBE0-D3(BJ)": 8.74, "r²SCAN-D4": 8.67, "B2GP-PLYP-D3(BJ)": 8.91, "CCSD(T)": 8.99}, {"member": "ScCl2(NEtMe) (X = NEtMe, ethylmethylamido)", "ωB97M-V": 8.77, "PBE0-D3(BJ)": 8.63, "r²SCAN-D4": 8.56, "B2GP-PLYP-D3(BJ)": 8.81, "CCSD(T)": 8.89}, {"member": "ScCl2(NEt2) (X = NEt2, diethylamido)", "note": "ScCl2(NEt2) has 1 further Sc–C contact at a bonding distance (2.62 Å).", "ωB97M-V": 8.37, "PBE0-D3(BJ)": 8.2, "r²SCAN-D4": 8.09, "B2GP-PLYP-D3(BJ)": 8.39, "CCSD(T)": 8.49}, {"member": "ScCl2(NiPr2) (X = NiPr2, diisopropylamido)", "note": "ScCl2(NiPr2) has 2 further Sc–C contacts at a bonding distance (2.78, 2.79 Å).", "ωB97M-V": 8.23, "PBE0-D3(BJ)": 8.05, "r²SCAN-D4": 7.95, "B2GP-PLYP-D3(BJ)": 8.26}, {"member": "ScCl2(OMe) (X = OMe, methoxo)", "ωB97M-V": 10.86, "PBE0-D3(BJ)": 10.37, "r²SCAN-D4": 10.04, "B2GP-PLYP-D3(BJ)": 11.0, "CCSD(T)": 11.04}, {"member": "ScCl2(OEt) (X = OEt, ethoxo)", "ωB97M-V": 10.67, "PBE0-D3(BJ)": 10.21, "r²SCAN-D4": 9.87, "B2GP-PLYP-D3(BJ)": 10.83, "CCSD(T)": 10.87}, {"member": "ScCl2(OiPr) (X = OiPr, isopropoxo)", "ωB97M-V": 10.53, "PBE0-D3(BJ)": 10.09, "r²SCAN-D4": 9.76, "B2GP-PLYP-D3(BJ)": 10.68, "CCSD(T)": 10.72}, {"member": "ScCl2(OtBu) (X = OtBu, tert-butoxo)", "ωB97M-V": 10.41, "PBE0-D3(BJ)": 10.0, "r²SCAN-D4": 9.67, "B2GP-PLYP-D3(BJ)": 10.56, "CCSD(T)": 10.59}, {"member": "ScCl2(OSiMe3) (X = OSiMe3, trimethylsiloxo)", "ωB97M-V": 10.4, "PBE0-D3(BJ)": 9.93, "r²SCAN-D4": 9.56, "B2GP-PLYP-D3(BJ)": 10.38, "CCSD(T)": 10.58}, {"member": "ScCl2(SH) (X = SH, sulfanyl)", "ωB97M-V": 10.26, "PBE0-D3(BJ)": 10.19, "r²SCAN-D4": 10.17, "B2GP-PLYP-D3(BJ)": 10.21, "CCSD(T)": 10.3}, {"member": "ScCl2(SMe) (X = SMe, methanethiolato)", "ωB97M-V": 9.52, "PBE0-D3(BJ)": 9.44, "r²SCAN-D4": 9.42, "B2GP-PLYP-D3(BJ)": 9.5, "CCSD(T)": 9.6}], "agreement": {"margin": 0.05, "all methods": {"on_each_member's_sign": {"agree": 26, "disagree": 0}, "on_each_pair's_order": {"agree": 298, "disagree": 15, "too_close_to_tell": 12}}, "PBE0-D3(BJ) against ωB97M-V": {"on_each_member's_sign": {"agree": 26, "disagree": 0}, "on_each_pair's_order": {"agree": 308, "disagree": 6, "too_close_to_tell": 11}, "mean_difference": -0.257, "mean_absolute_difference_as_percent_of_the_mean_size": 2.6, "mean_absolute_difference_in_changes_between_members_as_percent_of_their_mean_size": 13.2}, "r²SCAN-D4 against ωB97M-V": {"on_each_member's_sign": {"agree": 26, "disagree": 0}, "on_each_pair's_order": {"agree": 303, "disagree": 12, "too_close_to_tell": 10}, "mean_difference": -0.439, "mean_absolute_difference_as_percent_of_the_mean_size": 4.5, "mean_absolute_difference_in_changes_between_members_as_percent_of_their_mean_size": 22.5}, "B2GP-PLYP-D3(BJ) against ωB97M-V": {"on_each_member's_sign": {"agree": 26, "disagree": 0}, "on_each_pair's_order": {"agree": 312, "disagree": 2, "too_close_to_tell": 11}, "mean_difference": -0.0119, "mean_absolute_difference_as_percent_of_the_mean_size": 0.9, "mean_absolute_difference_in_changes_between_members_as_percent_of_their_mean_size": 10.4}, "CCSD(T) against ωB97M-V": {"on_each_member's_sign": {"agree": 25, "disagree": 0}, "on_each_pair's_order": {"agree": 289, "disagree": 2, "too_close_to_tell": 9}, "mean_difference": 0.0756, "mean_absolute_difference_as_percent_of_the_mean_size": 1.0, "mean_absolute_difference_in_changes_between_members_as_percent_of_their_mean_size": 8.4}}}, {"quantity": "the adiabatic ionisation energy, in eV", "methods_and_checks": ["Single points in PySCF, in a triple-zeta basis with diffuse functions (quadruple zeta for CCSD(T)), on ωB97X-D3(BJ) structures, with a shared spin–orbit shift and, unless the value is vertical, zero-point energy. A member may never have been made. Each ion has the lowest form that any start reached. Other isomers weren't searched for, and may lie lower. The check that follows covers only the members that are marked as within it. On 23 measured adiabatic ionisation energies of transition metals' compounds (small oxides, carbonyls, Cp compounds and three monofluorides), ωB97M-V is off by a mean of 0.22 eV (2.9%), which passes the limit of 5% that was set beforehand, as do its trends."], "members": [{"member": "ScHCl2 (X = H)", "note": "ScHCl2⁺ has 1 stretched or broken Sc–H bond (2.95 Å) and 1 new Cl–H contact at a bonding distance (1.29 Å). So this value isn't comparable with an intact ion's.", "ωB97M-V": 9.12, "PBE0-D3(BJ)": 9.09, "r²SCAN-D4": 9.17, "B2GP-PLYP-D3(BJ)": 9.3, "CCSD(T)": 9.44}, {"member": "ScEtCl2 (X = Et)", "note": "ScEtCl2 has 1 further Sc–C contact at a bonding distance (2.51 Å) and 1 further Sc–H contact at a bonding distance (2.12 Å).", "ωB97M-V": 8.5, "PBE0-D3(BJ)": 8.34, "r²SCAN-D4": 8.22, "B2GP-PLYP-D3(BJ)": 8.41, "CCSD(T)": 8.5}, {"member": "Sc(iPr)Cl2 (X = iPr, isopropyl)", "note": "Sc(iPr)Cl2 has 1 further Sc–C contact at a bonding distance (2.47 Å) and 1 further Sc–H contact at a bonding distance (2.19 Å).", "ωB97M-V": 8.01, "PBE0-D3(BJ)": 7.83, "r²SCAN-D4": 7.71, "B2GP-PLYP-D3(BJ)": 7.94, "CCSD(T)": 8.04}, {"member": "Sc(tBu)Cl2 (X = tBu, tert-butyl)", "note": "Sc(tBu)Cl2 has 1 further Sc–C contact at a bonding distance (2.39 Å).", "ωB97M-V": 7.65, "PBE0-D3(BJ)": 7.47, "r²SCAN-D4": 7.35, "B2GP-PLYP-D3(BJ)": 7.61, "CCSD(T)": 7.73}, {"member": "Sc(vinyl)Cl2 (X = vinyl, vinyl)", "note": "Sc(vinyl)Cl2 has 1 further Sc–C contact at a bonding distance (2.43 Å) and 1 further Sc–H contact at a bonding distance (2.16 Å). Sc(vinyl)Cl2⁺ has 1 stretched or broken Sc–H bond (3.11 Å). So this value isn't comparable with an intact ion's.", "ωB97M-V": 9.1, "PBE0-D3(BJ)": 8.93, "r²SCAN-D4": 8.84, "B2GP-PLYP-D3(BJ)": 9.05, "CCSD(T)": 9.18}, {"member": "ScPhCl2 (X = Ph)", "note": "ScPhCl2 has 1 further Sc–C contact at a bonding distance (2.47 Å) and 1 further Sc–H contact at a bonding distance (2.22 Å). ScPhCl2⁺ has 1 stretched or broken Sc–H bond (3.34 Å) and 3 new Sc–C contacts at a bonding distance (2.62, 2.64 Å). So this value isn't comparable with an intact ion's.", "ωB97M-V": 8.07, "PBE0-D3(BJ)": 7.97, "r²SCAN-D4": 7.87, "B2GP-PLYP-D3(BJ)": 8.03, "CCSD(T)": 8.09}, {"member": "Sc(SiH3)Cl2 (X = SiH3, silyl)", "note": "Sc(SiH3)Cl2⁺ has 1 new Sc–H contact at a bonding distance (2.14 Å) and 1 new Si–Cl contact at a bonding distance (2.11 Å). So this value isn't comparable with an intact ion's. ωB97M-V is 0.39 eV from CCSD(T) for this value, so the main value is unsure.", "ωB97M-V": 7.81, "PBE0-D3(BJ)": 7.92, "r²SCAN-D4": 7.98, "B2GP-PLYP-D3(BJ)": 8.03, "CCSD(T)": 8.2}, {"member": "Sc(SiMe3)Cl2 (X = SiMe3, trimethylsilyl)", "note": "Sc(SiMe3)Cl2⁺ has 1 new Sc–C contact at a bonding distance (2.43 Å). So this value isn't comparable with an intact ion's.", "ωB97M-V": 7.28, "PBE0-D3(BJ)": 7.06, "r²SCAN-D4": 6.9, "B2GP-PLYP-D3(BJ)": 7.18, "CCSD(T)": 7.31}, {"member": "ScFCl2 (X = F)", "ωB97M-V": 10.9, "PBE0-D3(BJ)": 10.72, "r²SCAN-D4": 10.64, "B2GP-PLYP-D3(BJ)": 10.94, "CCSD(T)": 11.05}, {"member": "ScCl3 (X = Cl)", "ωB97M-V": 10.93, "PBE0-D3(BJ)": 10.73, "r²SCAN-D4": 10.65, "B2GP-PLYP-D3(BJ)": 10.95, "CCSD(T)": 11.06}, {"member": "ScCl2Br (X = Br)", "ωB97M-V": 10.45, "PBE0-D3(BJ)": 10.3, "r²SCAN-D4": 10.25, "B2GP-PLYP-D3(BJ)": 10.49, "CCSD(T)": 10.6}, {"member": "ScCl2I (X = I)", "ωB97M-V": 9.65, "PBE0-D3(BJ)": 9.59, "r²SCAN-D4": 9.54, "B2GP-PLYP-D3(BJ)": 9.69, "CCSD(T)": 9.77}, {"member": "ScCl2(NCO) (X = NCO, isocyanato)", "ωB97M-V": 10.62, "PBE0-D3(BJ)": 10.53, "r²SCAN-D4": 10.35, "B2GP-PLYP-D3(BJ)": 10.76, "CCSD(T)": 10.7}, {"member": "ScCl2(NHMe) (X = NHMe, methylamido)", "ωB97M-V": 8.7, "PBE0-D3(BJ)": 8.58, "r²SCAN-D4": 8.5, "B2GP-PLYP-D3(BJ)": 8.72, "CCSD(T)": 8.79}, {"member": "ScCl2(NHtBu) (X = NHtBu, tert-butylamido)", "note": "ScCl2(NHtBu)⁺ has 1 new Sc–C contact at a bonding distance (2.57 Å). So this value isn't comparable with an intact ion's.", "ωB97M-V": 8.29, "PBE0-D3(BJ)": 8.13, "r²SCAN-D4": 8.06, "B2GP-PLYP-D3(BJ)": 8.26, "CCSD(T)": 8.32}, {"member": "ScCl2(NMe2) (X = NMe2, dimethylamido)", "ωB97M-V": 8.24, "PBE0-D3(BJ)": 8.12, "r²SCAN-D4": 8.04, "B2GP-PLYP-D3(BJ)": 8.28, "CCSD(T)": 8.35}, {"member": "ScCl2(NEtMe) (X = NEtMe, ethylmethylamido)", "note": "ScCl2(NEtMe)⁺ has 1 new Sc–C contact at a bonding distance (2.58 Å). So this value isn't comparable with an intact ion's.", "ωB97M-V": 7.94, "PBE0-D3(BJ)": 7.81, "r²SCAN-D4": 7.73, "B2GP-PLYP-D3(BJ)": 7.94, "CCSD(T)": 8.0}, {"member": "ScCl2(NEt2) (X = NEt2, diethylamido)", "note": "ScCl2(NEt2) has 1 further Sc–C contact at a bonding distance (2.62 Å).", "ωB97M-V": 7.82, "PBE0-D3(BJ)": 7.69, "r²SCAN-D4": 7.61, "B2GP-PLYP-D3(BJ)": 7.85, "CCSD(T)": 7.95}, {"member": "ScCl2(NiPr2) (X = NiPr2, diisopropylamido)", "note": "ScCl2(NiPr2) has 2 further Sc–C contacts at a bonding distance (2.78, 2.79 Å).", "ωB97M-V": 7.74, "PBE0-D3(BJ)": 7.6, "r²SCAN-D4": 7.53, "B2GP-PLYP-D3(BJ)": 7.77}, {"member": "ScCl2(OMe) (X = OMe, methoxo)", "ωB97M-V": 10.08, "PBE0-D3(BJ)": 9.91, "r²SCAN-D4": 9.77, "B2GP-PLYP-D3(BJ)": 10.21, "CCSD(T)": 10.28}, {"member": "ScCl2(OEt) (X = OEt, ethoxo)", "ωB97M-V": 9.84, "PBE0-D3(BJ)": 9.65, "r²SCAN-D4": 9.5, "B2GP-PLYP-D3(BJ)": 10.01, "CCSD(T)": 10.07}, {"member": "ScCl2(OiPr) (X = OiPr, isopropoxo)", "ωB97M-V": 9.7, "PBE0-D3(BJ)": 9.52, "r²SCAN-D4": 9.36, "B2GP-PLYP-D3(BJ)": 9.81, "CCSD(T)": 9.89}, {"member": "ScCl2(OtBu) (X = OtBu, tert-butoxo)", "ωB97M-V": 9.57, "PBE0-D3(BJ)": 9.39, "r²SCAN-D4": 9.23, "B2GP-PLYP-D3(BJ)": 9.65, "CCSD(T)": 9.76}, {"member": "ScCl2(OSiMe3) (X = OSiMe3, trimethylsiloxo)", "ωB97M-V": 9.35, "PBE0-D3(BJ)": 9.19, "r²SCAN-D4": 9.05, "B2GP-PLYP-D3(BJ)": 9.32, "CCSD(T)": 9.43}, {"member": "ScCl2(SH) (X = SH, sulfanyl)", "ωB97M-V": 9.62, "PBE0-D3(BJ)": 9.52, "r²SCAN-D4": 9.47, "B2GP-PLYP-D3(BJ)": 9.59, "CCSD(T)": 9.69}, {"member": "ScCl2(SMe) (X = SMe, methanethiolato)", "ωB97M-V": 8.91, "PBE0-D3(BJ)": 8.81, "r²SCAN-D4": 8.77, "B2GP-PLYP-D3(BJ)": 8.91, "CCSD(T)": 8.99}], "agreement": {"margin": 0.05, "all methods": {"on_each_member's_sign": {"agree": 26, "disagree": 0}, "on_each_pair's_order": {"agree": 307, "disagree": 7, "too_close_to_tell": 11}}, "PBE0-D3(BJ) against ωB97M-V": {"on_each_member's_sign": {"agree": 26, "disagree": 0}, "on_each_pair's_order": {"agree": 313, "disagree": 2, "too_close_to_tell": 10}, "mean_difference": -0.134, "mean_absolute_difference_as_percent_of_the_mean_size": 1.6, "mean_absolute_difference_in_changes_between_members_as_percent_of_their_mean_size": 5.3}, "r²SCAN-D4 against ωB97M-V": {"on_each_member's_sign": {"agree": 26, "disagree": 0}, "on_each_pair's_order": {"agree": 310, "disagree": 5, "too_close_to_tell": 10}, "mean_difference": -0.223, "mean_absolute_difference_as_percent_of_the_mean_size": 2.7, "mean_absolute_difference_in_changes_between_members_as_percent_of_their_mean_size": 9.7}, "B2GP-PLYP-D3(BJ) against ωB97M-V": {"on_each_member's_sign": {"agree": 26, "disagree": 0}, "on_each_pair's_order": {"agree": 312, "disagree": 2, "too_close_to_tell": 11}, "mean_difference": 0.0312, "mean_absolute_difference_as_percent_of_the_mean_size": 0.8, "mean_absolute_difference_in_changes_between_members_as_percent_of_their_mean_size": 7.6}, "CCSD(T) against ωB97M-V": {"on_each_member's_sign": {"agree": 25, "disagree": 0}, "on_each_pair's_order": {"agree": 285, "disagree": 3, "too_close_to_tell": 12}, "mean_difference": 0.122, "mean_absolute_difference_as_percent_of_the_mean_size": 1.3, "mean_absolute_difference_in_changes_between_members_as_percent_of_their_mean_size": 8.0}}}, {"quantity": "the adiabatic electron affinity, in eV", "methods_and_checks": ["Single points in PySCF, in a triple-zeta basis with diffuse functions (quadruple zeta for CCSD(T)), on ωB97X-D3(BJ) structures, with a shared spin–orbit shift and, unless the value is vertical, zero-point energy. A member may never have been made. Each ion has the lowest form that any start reached. Other isomers weren't searched for, and may lie lower. The check that follows covers only the members that are marked as within it. On 36 measured adiabatic electron affinities of transition metals' compounds (mostly oxides and carbonyls, with only two halides), ωB97M-V is off by a mean of 0.20 eV (9.8%), which passes the limit of 12% that was set beforehand, as do its trends."], "members": [{"member": "ScHCl2 (X = H)", "ωB97M-V": 1.58, "PBE0-D3(BJ)": 1.55, "r²SCAN-D4": 1.56, "B2GP-PLYP-D3(BJ)": 1.47, "CCSD(T)": 1.43}, {"member": "ScEtCl2 (X = Et)", "note": "ScEtCl2 has 1 further Sc–C contact at a bonding distance (2.51 Å) and 1 further Sc–H contact at a bonding distance (2.12 Å). ScEtCl2⁻ has 1 stretched or broken Sc–H bond (3.38 Å). So this value isn't comparable with an intact ion's.", "ωB97M-V": 1.21, "PBE0-D3(BJ)": 1.18, "r²SCAN-D4": 1.16, "B2GP-PLYP-D3(BJ)": 1.11, "CCSD(T)": 1.08}, {"member": "Sc(iPr)Cl2 (X = iPr, isopropyl)", "note": "Sc(iPr)Cl2 has 1 further Sc–C contact at a bonding distance (2.47 Å) and 1 further Sc–H contact at a bonding distance (2.19 Å). Sc(iPr)Cl2⁻ has 1 stretched or broken Sc–H bond (3.40 Å). So this value isn't comparable with an intact ion's.", "ωB97M-V": 1.2, "PBE0-D3(BJ)": 1.17, "r²SCAN-D4": 1.15, "B2GP-PLYP-D3(BJ)": 1.1, "CCSD(T)": 1.08}, {"member": "Sc(tBu)Cl2 (X = tBu, tert-butyl)", "note": "Sc(tBu)Cl2 has 1 further Sc–C contact at a bonding distance (2.39 Å).", "ωB97M-V": 1.22, "PBE0-D3(BJ)": 1.19, "r²SCAN-D4": 1.18, "B2GP-PLYP-D3(BJ)": 1.12, "CCSD(T)": 1.11}, {"member": "Sc(vinyl)Cl2 (X = vinyl, vinyl)", "note": "Sc(vinyl)Cl2 has 1 further Sc–C contact at a bonding distance (2.43 Å) and 1 further Sc–H contact at a bonding distance (2.16 Å). Sc(vinyl)Cl2⁻ has 1 stretched or broken Sc–H bond (3.08 Å). So this value isn't comparable with an intact ion's.", "ωB97M-V": 1.28, "PBE0-D3(BJ)": 1.26, "r²SCAN-D4": 1.21, "B2GP-PLYP-D3(BJ)": 1.18, "CCSD(T)": 1.13}, {"member": "ScPhCl2 (X = Ph)", "note": "ScPhCl2 has 1 further Sc–C contact at a bonding distance (2.47 Å) and 1 further Sc–H contact at a bonding distance (2.22 Å). ScPhCl2⁻ has 1 stretched or broken Sc–H bond (3.33 Å). So this value isn't comparable with an intact ion's.", "ωB97M-V": 1.55, "PBE0-D3(BJ)": 1.5, "r²SCAN-D4": 1.44, "B2GP-PLYP-D3(BJ)": 1.42, "CCSD(T)": 1.38}, {"member": "Sc(SiH3)Cl2 (X = SiH3, silyl)", "ωB97M-V": 1.99, "PBE0-D3(BJ)": 1.93, "r²SCAN-D4": 1.92, "B2GP-PLYP-D3(BJ)": 1.83, "CCSD(T)": 1.83}, {"member": "Sc(SiMe3)Cl2 (X = SiMe3, trimethylsilyl)", "ωB97M-V": 1.75, "PBE0-D3(BJ)": 1.67, "r²SCAN-D4": 1.69, "B2GP-PLYP-D3(BJ)": 1.61, "CCSD(T)": 1.63}, {"member": "ScFCl2 (X = F)", "ωB97M-V": 1.6, "PBE0-D3(BJ)": 1.58, "r²SCAN-D4": 1.57, "B2GP-PLYP-D3(BJ)": 1.51, "CCSD(T)": 1.46}, {"member": "ScCl3 (X = Cl)", "ωB97M-V": 1.92, "PBE0-D3(BJ)": 1.86, "r²SCAN-D4": 1.83, "B2GP-PLYP-D3(BJ)": 1.79, "CCSD(T)": 1.75}, {"member": "ScCl2Br (X = Br)", "ωB97M-V": 2.0, "PBE0-D3(BJ)": 1.92, "r²SCAN-D4": 1.89, "B2GP-PLYP-D3(BJ)": 1.84, "CCSD(T)": 1.82}, {"member": "ScCl2I (X = I)", "ωB97M-V": 2.11, "PBE0-D3(BJ)": 2.01, "r²SCAN-D4": 1.98, "B2GP-PLYP-D3(BJ)": 1.92, "CCSD(T)": 1.91}, {"member": "ScCl2(NCO) (X = NCO, isocyanato)", "ωB97M-V": 1.93, "PBE0-D3(BJ)": 1.87, "r²SCAN-D4": 1.84, "B2GP-PLYP-D3(BJ)": 1.81, "CCSD(T)": 1.79}, {"member": "ScCl2(NHMe) (X = NHMe, methylamido)", "ωB97M-V": 1.1, "PBE0-D3(BJ)": 1.09, "r²SCAN-D4": 1.1, "B2GP-PLYP-D3(BJ)": 0.99, "CCSD(T)": 0.99}, {"member": "ScCl2(NHtBu) (X = NHtBu, tert-butylamido)", "ωB97M-V": 1.16, "PBE0-D3(BJ)": 1.13, "r²SCAN-D4": 1.16, "B2GP-PLYP-D3(BJ)": 1.04, "CCSD(T)": 1.06}, {"member": "ScCl2(NMe2) (X = NMe2, dimethylamido)", "ωB97M-V": 1.13, "PBE0-D3(BJ)": 1.12, "r²SCAN-D4": 1.14, "B2GP-PLYP-D3(BJ)": 1.01, "CCSD(T)": 1.02}, {"member": "ScCl2(NEtMe) (X = NEtMe, ethylmethylamido)", "ωB97M-V": 1.16, "PBE0-D3(BJ)": 1.13, "r²SCAN-D4": 1.16, "B2GP-PLYP-D3(BJ)": 1.02, "CCSD(T)": 1.03}, {"member": "ScCl2(NEt2) (X = NEt2, diethylamido)", "note": "ScCl2(NEt2) has 1 further Sc–C contact at a bonding distance (2.62 Å).", "ωB97M-V": 1.12, "PBE0-D3(BJ)": 1.09, "r²SCAN-D4": 1.12, "B2GP-PLYP-D3(BJ)": 0.97, "CCSD(T)": 0.96}, {"member": "ScCl2(NiPr2) (X = NiPr2, diisopropylamido)", "note": "ScCl2(NiPr2) has 2 further Sc–C contacts at a bonding distance (2.78, 2.79 Å).", "ωB97M-V": 1.01, "PBE0-D3(BJ)": 0.96, "r²SCAN-D4": 0.98, "B2GP-PLYP-D3(BJ)": 0.84}, {"member": "ScCl2(OMe) (X = OMe, methoxo)", "ωB97M-V": 1.24, "PBE0-D3(BJ)": 1.23, "r²SCAN-D4": 1.25, "B2GP-PLYP-D3(BJ)": 1.12, "CCSD(T)": 1.1}, {"member": "ScCl2(OEt) (X = OEt, ethoxo)", "ωB97M-V": 1.24, "PBE0-D3(BJ)": 1.23, "r²SCAN-D4": 1.25, "B2GP-PLYP-D3(BJ)": 1.12, "CCSD(T)": 1.1}, {"member": "ScCl2(OiPr) (X = OiPr, isopropoxo)", "ωB97M-V": 1.24, "PBE0-D3(BJ)": 1.23, "r²SCAN-D4": 1.25, "B2GP-PLYP-D3(BJ)": 1.12, "CCSD(T)": 1.11}, {"member": "ScCl2(OtBu) (X = OtBu, tert-butoxo)", "ωB97M-V": 1.25, "PBE0-D3(BJ)": 1.23, "r²SCAN-D4": 1.26, "B2GP-PLYP-D3(BJ)": 1.12, "CCSD(T)": 1.11}, {"member": "ScCl2(OSiMe3) (X = OSiMe3, trimethylsiloxo)", "ωB97M-V": 1.43, "PBE0-D3(BJ)": 1.39, "r²SCAN-D4": 1.42, "B2GP-PLYP-D3(BJ)": 1.32, "CCSD(T)": 1.31}, {"member": "ScCl2(SH) (X = SH, sulfanyl)", "ωB97M-V": 1.78, "PBE0-D3(BJ)": 1.71, "r²SCAN-D4": 1.68, "B2GP-PLYP-D3(BJ)": 1.63, "CCSD(T)": 1.62}, {"member": "ScCl2(SMe) (X = SMe, methanethiolato)", "ωB97M-V": 1.65, "PBE0-D3(BJ)": 1.57, "r²SCAN-D4": 1.54, "B2GP-PLYP-D3(BJ)": 1.49, "CCSD(T)": 1.49}], "agreement": {"margin": 0.05, "all methods": {"on_each_member's_sign": {"agree": 26, "disagree": 0}, "on_each_pair's_order": {"agree": 256, "disagree": 0, "too_close_to_tell": 69}}, "PBE0-D3(BJ) against ωB97M-V": {"on_each_member's_sign": {"agree": 26, "disagree": 0}, "on_each_pair's_order": {"agree": 276, "disagree": 0, "too_close_to_tell": 49}, "mean_difference": -0.0404, "mean_absolute_difference_as_percent_of_the_mean_size": 2.8, "mean_absolute_difference_in_changes_between_members_as_percent_of_their_mean_size": 7.8}, "r²SCAN-D4 against ωB97M-V": {"on_each_member's_sign": {"agree": 26, "disagree": 0}, "on_each_pair's_order": {"agree": 266, "disagree": 0, "too_close_to_tell": 59}, "mean_difference": -0.0431, "mean_absolute_difference_as_percent_of_the_mean_size": 3.2, "mean_absolute_difference_in_changes_between_members_as_percent_of_their_mean_size": 14.1}, "B2GP-PLYP-D3(BJ) against ωB97M-V": {"on_each_member's_sign": {"agree": 26, "disagree": 0}, "on_each_pair's_order": {"agree": 274, "disagree": 0, "too_close_to_tell": 51}, "mean_difference": -0.129, "mean_absolute_difference_as_percent_of_the_mean_size": 8.9, "mean_absolute_difference_in_changes_between_members_as_percent_of_their_mean_size": 7.5}, "CCSD(T) against ωB97M-V": {"on_each_member's_sign": {"agree": 25, "disagree": 0}, "on_each_pair's_order": {"agree": 245, "disagree": 0, "too_close_to_tell": 55}, "mean_difference": -0.142, "mean_absolute_difference_as_percent_of_the_mean_size": 9.6, "mean_absolute_difference_in_changes_between_members_as_percent_of_their_mean_size": 7.6}}}, {"quantity": "the peak of the total cross section for ionisation by electrons, in Å²", "methods_and_checks": ["The binary-encounter-Bethe (BEB) model, on PySCF's Hartree–Fock orbitals with its threshold moved to DFT's ionisation energy, or on G₀W₀'s levels from ωB97X-D3(BJ). Both have core potentials beyond Ne. On 1 measured peak cross section of a transition metal's compound, BEB on Hartree–Fock's levels is off by 0.30 Å² (2.0%), but that is too few to judge."], "members": [{"member": "ScHCl2 (X = H)", "BEB on Hartree–Fock's levels": 10.0, "BEB on G₀W₀'s levels": 11.0}, {"member": "ScEtCl2 (X = Et)", "note": "ScEtCl2 has 1 further Sc–C contact at a bonding distance (2.51 Å) and 1 further Sc–H contact at a bonding distance (2.12 Å).", "BEB on Hartree–Fock's levels": 14.9, "BEB on G₀W₀'s levels": 16.7}, {"member": "Sc(iPr)Cl2 (X = iPr, isopropyl)", "note": "Sc(iPr)Cl2 has 1 further Sc–C contact at a bonding distance (2.47 Å) and 1 further Sc–H contact at a bonding distance (2.19 Å).", "BEB on Hartree–Fock's levels": 17.5, "BEB on G₀W₀'s levels": 19.6}, {"member": "Sc(tBu)Cl2 (X = tBu, tert-butyl)", "note": "Sc(tBu)Cl2 has 1 further Sc–C contact at a bonding distance (2.39 Å).", "BEB on Hartree–Fock's levels": 20.0, "BEB on G₀W₀'s levels": 22.4}, {"member": "Sc(vinyl)Cl2 (X = vinyl, vinyl)", "note": "Sc(vinyl)Cl2 has 1 further Sc–C contact at a bonding distance (2.43 Å) and 1 further Sc–H contact at a bonding distance (2.16 Å).", "BEB on Hartree–Fock's levels": 14.1, "BEB on G₀W₀'s levels": 15.6}, {"member": "ScPhCl2 (X = Ph)", "note": "ScPhCl2 has 1 further Sc–C contact at a bonding distance (2.47 Å) and 1 further Sc–H contact at a bonding distance (2.22 Å).", "BEB on Hartree–Fock's levels": 21.2, "BEB on G₀W₀'s levels": 24.2}, {"member": "Sc(SiH3)Cl2 (X = SiH3, silyl)", "BEB on Hartree–Fock's levels": 14.0, "BEB on G₀W₀'s levels": 15.4}, {"member": "Sc(SiMe3)Cl2 (X = SiMe3, trimethylsilyl)", "BEB on Hartree–Fock's levels": 21.8, "BEB on G₀W₀'s levels": 24.4}, {"member": "ScFCl2 (X = F)", "BEB on Hartree–Fock's levels": 9.91, "BEB on G₀W₀'s levels": 11.2}, {"member": "ScCl3 (X = Cl)", "BEB on Hartree–Fock's levels": 12.2, "BEB on G₀W₀'s levels": 13.6}, {"member": "ScCl2Br (X = Br)", "BEB on Hartree–Fock's levels": 13.0, "BEB on G₀W₀'s levels": 14.4}, {"member": "ScCl2I (X = I)", "BEB on Hartree–Fock's levels": 14.2, "BEB on G₀W₀'s levels": 15.7}, {"member": "ScCl2(NCO) (X = NCO, isocyanato)", "BEB on Hartree–Fock's levels": 12.9, "BEB on G₀W₀'s levels": 14.7}, {"member": "ScCl2(NHMe) (X = NHMe, methylamido)", "BEB on Hartree–Fock's levels": 14.5, "BEB on G₀W₀'s levels": 16.2}, {"member": "ScCl2(NHtBu) (X = NHtBu, tert-butylamido)", "BEB on Hartree–Fock's levels": 21.8, "BEB on G₀W₀'s levels": 24.5}, {"member": "ScCl2(NMe2) (X = NMe2, dimethylamido)", "BEB on Hartree–Fock's levels": 17.0, "BEB on G₀W₀'s levels": 19.0}, {"member": "ScCl2(NEtMe) (X = NEtMe, ethylmethylamido)", "BEB on Hartree–Fock's levels": 19.4, "BEB on G₀W₀'s levels": 21.8}, {"member": "ScCl2(NEt2) (X = NEt2, diethylamido)", "note": "ScCl2(NEt2) has 1 further Sc–C contact at a bonding distance (2.62 Å).", "BEB on Hartree–Fock's levels": 21.7, "BEB on G₀W₀'s levels": 24.5}, {"member": "ScCl2(NiPr2) (X = NiPr2, diisopropylamido)", "note": "ScCl2(NiPr2) has 2 further Sc–C contacts at a bonding distance (2.78, 2.79 Å).", "BEB on Hartree–Fock's levels": 26.6, "BEB on G₀W₀'s levels": 30.1}, {"member": "ScCl2(OMe) (X = OMe, methoxo)", "BEB on Hartree–Fock's levels": 13.5, "BEB on G₀W₀'s levels": 15.2}, {"member": "ScCl2(OEt) (X = OEt, ethoxo)", "BEB on Hartree–Fock's levels": 15.9, "BEB on G₀W₀'s levels": 17.9}, {"member": "ScCl2(OiPr) (X = OiPr, isopropoxo)", "BEB on Hartree–Fock's levels": 18.3, "BEB on G₀W₀'s levels": 20.6}, {"member": "ScCl2(OtBu) (X = OtBu, tert-butoxo)", "BEB on Hartree–Fock's levels": 20.7, "BEB on G₀W₀'s levels": 23.4}, {"member": "ScCl2(OSiMe3) (X = OSiMe3, trimethylsiloxo)", "BEB on Hartree–Fock's levels": 22.1, "BEB on G₀W₀'s levels": 24.6}, {"member": "ScCl2(SH) (X = SH, sulfanyl)", "BEB on Hartree–Fock's levels": 13.1, "BEB on G₀W₀'s levels": 14.6}, {"member": "ScCl2(SMe) (X = SMe, methanethiolato)", "BEB on Hartree–Fock's levels": 15.8, "BEB on G₀W₀'s levels": 17.6}], "agreement": {"BEB on G₀W₀'s levels against BEB on Hartree–Fock's levels": {"on_each_member's_sign": {"agree": 26, "disagree": 0}, "on_each_pair's_order": {"agree": 319, "disagree": 4, "too_close_to_tell": 2}, "mean_difference": 2.03, "mean_absolute_difference_as_percent_of_the_mean_size": 12.1, "mean_absolute_difference_in_changes_between_members_as_percent_of_their_mean_size": 14.5}}}, {"quantity": "the mean static electronic polarisability, in Å³", "methods_and_checks": ["ωB97M-V without its VV10 term, in PySCF, with all electrons in x2c-TZVPPall and diffuse functions. The polarisability is the electronic part alone, from the dipole in small static fields. The check that follows covers only the members that are marked as within it. On 16 measured polarisabilities (of hydrides, halides, three metallocenes and OsO4), ωB97M-V is off by a mean of 0.31 Å³ (3.6%), which passes the limit of 6% that was set beforehand, as do its trends."], "members": [{"member": "ScHCl2 (X = H)", "ωB97M-V": 9.67}, {"member": "ScEtCl2 (X = Et)", "note": "ScEtCl2 has 1 further Sc–C contact at a bonding distance (2.51 Å) and 1 further Sc–H contact at a bonding distance (2.12 Å).", "ωB97M-V": 12.9}, {"member": "Sc(iPr)Cl2 (X = iPr, isopropyl)", "note": "Sc(iPr)Cl2 has 1 further Sc–C contact at a bonding distance (2.47 Å) and 1 further Sc–H contact at a bonding distance (2.19 Å).", "ωB97M-V": 14.9}, {"member": "Sc(tBu)Cl2 (X = tBu, tert-butyl)", "note": "Sc(tBu)Cl2 has 1 further Sc–C contact at a bonding distance (2.39 Å).", "ωB97M-V": 17.0}, {"member": "Sc(vinyl)Cl2 (X = vinyl, vinyl)", "note": "Sc(vinyl)Cl2 has 1 further Sc–C contact at a bonding distance (2.43 Å) and 1 further Sc–H contact at a bonding distance (2.16 Å).", "ωB97M-V": 12.6}, {"member": "ScPhCl2 (X = Ph)", "note": "ScPhCl2 has 1 further Sc–C contact at a bonding distance (2.47 Å) and 1 further Sc–H contact at a bonding distance (2.22 Å).", "ωB97M-V": 19.8}, {"member": "Sc(SiH3)Cl2 (X = SiH3, silyl)", "ωB97M-V": 14.9}, {"member": "Sc(SiMe3)Cl2 (X = SiMe3, trimethylsilyl)", "ωB97M-V": 20.4}, {"member": "ScFCl2 (X = F)", "ωB97M-V": 8.83}, {"member": "ScCl3 (X = Cl)", "ωB97M-V": 11.2}, {"member": "ScCl2Br (X = Br)", "ωB97M-V": 12.4}, {"member": "ScCl2I (X = I)", "ωB97M-V": 14.5}, {"member": "ScCl2(NCO) (X = NCO, isocyanato)", "ωB97M-V": 12.6}, {"member": "ScCl2(NHMe) (X = NHMe, methylamido)", "ωB97M-V": 12.6}, {"member": "ScCl2(NHtBu) (X = NHtBu, tert-butylamido)", "ωB97M-V": 18.1}, {"member": "ScCl2(NMe2) (X = NMe2, dimethylamido)", "ωB97M-V": 14.5}, {"member": "ScCl2(NEtMe) (X = NEtMe, ethylmethylamido)", "ωB97M-V": 16.4}, {"member": "ScCl2(NEt2) (X = NEt2, diethylamido)", "note": "ScCl2(NEt2) has 1 further Sc–C contact at a bonding distance (2.62 Å).", "ωB97M-V": 17.9}, {"member": "ScCl2(NiPr2) (X = NiPr2, diisopropylamido)", "note": "ScCl2(NiPr2) has 2 further Sc–C contacts at a bonding distance (2.78, 2.79 Å).", "ωB97M-V": 21.4}, {"member": "ScCl2(OMe) (X = OMe, methoxo)", "ωB97M-V": 11.8}, {"member": "ScCl2(OEt) (X = OEt, ethoxo)", "ωB97M-V": 13.7}, {"member": "ScCl2(OiPr) (X = OiPr, isopropoxo)", "ωB97M-V": 15.6}, {"member": "ScCl2(OtBu) (X = OtBu, tert-butoxo)", "ωB97M-V": 17.4}, {"member": "ScCl2(OSiMe3) (X = OSiMe3, trimethylsiloxo)", "ωB97M-V": 18.9}, {"member": "ScCl2(SH) (X = SH, sulfanyl)", "ωB97M-V": 12.6}, {"member": "ScCl2(SMe) (X = SMe, methanethiolato)", "ωB97M-V": 14.6}]}]}